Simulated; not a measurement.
{"step": "MoO2Br2* + Al* → MoO2Br* + AlBr*", "face": "Mo(111)", "about": "Part of a network of reactions for the thermal atomic layer deposition of Mo on itself. The slab was cut from the crystal at rev-vdW-DF2's lattice (a = 3.149 Å), and is 9.7 Å thick, with its lowest 50% of atoms held. In rev-vdW-DF2 its surface energy is 8% above that of the lowest face that was tried, (110). In rev-vdW-DF2's tests of this slab with Cl, CO and an adatom, a finer k-mesh than the energies' moved an energy of adsorption by up to 0.03 eV (1.5%), a wider cell (where the site was the same) by 0.010 eV (0.6%), and more held layers by 0.06 eV (3.7%), where the percentages are of those energies' mean size.", "method": "Plane-wave PAW DFT in our DFT code. rev-vdW-DF2 made the structures and vibrations, from starts that learned potentials proposed, and r²SCAN+rVV10, optB88-vdW and RPBE are single points on those structures. optB88-vdW is close kin to rev-vdW-DF2, so their agreement shows little, and RPBE has no dispersion, so it binds large fragments too weakly. A star marks what is adsorbed. Each fragment is alone in its cell on a clean face, where a film that grows is crowded and rough. Energies are electronic, with no zero-point energy unless they say so. The slab is Mo84, with its lowest 42 atoms held, in a cell of 1.20 nm² by 25 Å, with a dipole correction. Its k-mesh is 2×2 shifted for structures and 3×3 shifted for energies, which are extrapolated from a Gaussian smearing of 0.2 eV. Each energy had a search for lower electronic states. rev-vdW-DF2's also tested for a magnet, and the other methods have spin only where it found one. Wavenumbers are with the slab held still, so by the reduced mass the stretch of a bond to one of its atoms is too low, by up to about half where that atom is much the lighter. Reactants and products are each at their lowest found, and apart, from runs that aren't among those timed here. For a metal complex that any cycle doses, a whole silane, H2, O2, O3 and N2O, that is only among the forms in which it lands from the gas. Atoms count as bonded within 1.22 times the sum of their covalent radii plus 0.1 Å, and hollows of different stacking aren't told apart.", "search": "The learned potential PET-MAD began 18 scans and 40 guesses with the bonds half made, and refined the lowest, which it also tried at 24 other places. Another learned potential climbed from 32 copies of the lowest tops. DFT tried 3 of the lowest paths, and a lower one may exist. Moves between sites and conformers are taken to be faster than the step. One calculator jumped between all these structures, which is the likely cause of any warning on its trajectory's energy.", "known_errors": ["Against 15 barriers of small molecules on Ru, Rh, Ir and NiAl, derived from measurements (three are those of functionals that match molecular beams, one of them RPBE), the mean absolute error was 0.41 eV (46% of the mean size) in rev-vdW-DF2, 0.50 (55%) in r²SCAN+rVV10, 0.35 (39%) in optB88-vdW and 0.16 (18%) in RPBE. On average rev-vdW-DF2 put the 7 from the gas 0.56 eV (77%) too low, the 5 splittings on the surface 0.29 eV (31%) too low and the 3 recombinations 0.28 eV (22%) too high. In rev-vdW-DF2, 29 differences between them of over 0.2 eV (0.87 on average) were 58% off, and 86% had the right sign. So rev-vdW-DF2 missed our pass mark (0.2 eV and 25%, with differences under 50% off and 85% right in sign). RPBE met it. Trends between faces are barely tested. No measured case had a halogen, a precursor or a large ligand, or was on Mo or a silicide.", "In all 26 whole reactions that were checked against tabulated enthalpies (of metal halides, carbonyls and RuO₄), all four methods put the way from the gaseous precursor to the film too far uphill, by a mean 1.6 to 1.9 eV a molecule (47% to 57% of the mean size). Their spread doesn't show this error, and how it's shared among the steps is unknown.", "A random 162 steps were searched again on PET-MAD alone, about three times as hard and from another seed. In rev-vdW-DF2 its top was over 0.1 eV lower (about 14% of a typical barrier) in 24, and that much higher in 11. Only 10 of the lower ones were converged saddles that lead to the products, and those were at most 0.5 eV lower.", "As a test of the program alone, VASP made r²SCAN+rVV10 single points on the same structures for 1099 steps of smaller fragments without spin. Its barriers differed from our DFT code's by a mean 0.004 eV (0.6% of their mean size), and by at most 0.03."], "outcome": "The top is a saddle that was converged on DFT's forces, with a negative curvature along its mode. DFT relaxations from its two sides gave the structures before and after it. Those could stop at 0.05 eV/Å, so either may be a shelf and no true minimum.", "top_above_the_reactants_eV": {"r²SCAN+rVV10": 0.89, "optB88-vdW": 0.77, "RPBE": 0.75}, "reaction_energy_eV": {"rev-vdW-DF2": -0.09, "r²SCAN+rVV10": -0.05, "optB88-vdW": -0.15, "RPBE": -0.31, "range": "0.26 eV, 173% of their mean size (0.10 eV without RPBE)", "signs": "agree"}, "rates": {"about": "By transition-state theory, at kT/h over the highest in free energy of the top and the two sides, with no tunnelling, diffusion or count of equivalent paths. Where two fragments meet, a constant is per site, and is to be multiplied by both coverages. The adsorbate's atoms vibrate harmonically on a rigid slab, with imaginary modes and those under 50 cm⁻¹ raised to that, which understates the entropy of what is loosely bound.", "°C": [200, 300, 400], "forward": {"rev-vdW-DF2_zero_point_change_to_the_top_eV": -0.02, "rev-vdW-DF2_prefactor_over_the_top_at_300_°C_per_s": "5.7e+12", "log10_rate_constant_per_s": {"rev-vdW-DF2": [4.7, 6.1, 7.1], "r²SCAN+rVV10": [3.4, 5.1, 6.3], "optB88-vdW": [4.8, 6.2, 7.2], "RPBE": [5.0, 6.3, 7.3], "range": [1.6, 1.2, 1.0], "range_without_RPBE": [1.4, 1.1, 0.9]}}, "backward": {"rev-vdW-DF2_zero_point_change_to_the_top_eV": -0.02, "rev-vdW-DF2_prefactor_over_the_top_at_300_°C_per_s": "3.1e+12", "log10_rate_constant_per_s": {"rev-vdW-DF2": [3.4, 5.0, 6.2], "r²SCAN+rVV10": [2.6, 4.3, 5.6], "optB88-vdW": [2.9, 4.6, 5.8], "RPBE": [1.4, 3.4, 4.7], "range": [2.0, 1.6, 1.5], "range_without_RPBE": [0.8, 0.7, 0.6]}}}, "in_rev-vdW-DF2": {"apart": {"MoO2Br2*": "Mo to 7 Mo; Br to 2 Mo (×2); O to 1 Mo; O to 2 Mo", "Al*": "Al to 7 Mo", "AlBr*": "Al to 7 Mo; Br to 1 Mo", "MoO2Br*": "Mo to 7 Mo; Br to 1 Mo; O to 2 Mo (×2)"}, "along_the_path": {"before": {"eV_against_the_top_on_the_structures_mesh": -0.45, "parting_Mo1–Br3_Å": 2.71, "forming_Br3–Al6_Å": 3.76, "bonded": "Mo to 7 Mo; Br to 2 Mo (×2); O to 1 Mo; O to 2 Mo; Al to 7 Mo"}, "top": {"eV_against_the_top_on_the_structures_mesh": 0.0, "parting_Mo1–Br3_Å": 3.82, "forming_Br3–Al6_Å": 2.77, "bonded": "Mo to 7 Mo; Br to 2 Mo (×2); O to 1 Mo; O to 2 Mo; Al to 7 Mo"}, "after": {"eV_against_the_top_on_the_structures_mesh": -0.17, "parting_Mo1–Br3_Å": 4.8, "forming_Br3–Al6_Å": 2.5, "bonded": "Mo to 7 Mo; Br to 2 Mo; Br to 1 Mo; O to 1 Mo; O to 2 Mo; Al to 7 Mo"}}, "at_the_top": {"bonds_to_the_slab_Å": {"Mo1–Mo(s)": [2.53, 2.69, 2.8, 2.86, 2.99, 3.08, 3.19], "Br2–Mo(s)": [2.72, 2.72], "Br3–Mo(s)": [2.61, 2.95], "O4–Mo(s)": [1.9], "O5–Mo(s)": [1.98, 2.12], "Al6–Mo(s)": [2.64, 2.65, 2.77, 2.92, 2.94, 3.02, 3.2]}, "own_bonds_Å": {"Mo1–Br2": 2.74, "Mo1–O4": 1.95, "Mo1–O5": 2.05, "Br3–Al6": 2.77}, "bader_charge_e": -1.55, "bader_charges_e": {"Mo1": 0.9, "Br2": -0.53, "Br3": -0.59, "O4": -0.96, "O5": -1.05, "Al6": 0.67}, "work_function_eV": {"clean": 4.27, "with_it": 4.57}, "d_band_centre_of_the_bonded_atoms_when_clean_eV": -0.17, "largest_move_of_a_slab_atom_Å": 0.23, "wavenumbers_cm-1": "38i 64 69 72 113 118 142 144 165 183 211 213 262 284 363 410 520 614", "structure_Å": "Mo1 0.00 0.00 1.02; Br2 1.41 -2.14 1.99; Br3 2.56 2.60 2.14; O4 -0.55 1.65 1.91; O5 -1.96 -0.55 1.23; Al6 0.89 4.49 1.02; Mo(s) 0.06 -0.04 -1.51; Mo(s) 1.80 1.89 -0.62; Mo(s) -2.49 0.40 -0.59; Mo(s) 0.92 -2.56 -0.66; Mo(s) -0.79 2.44 0.21; Mo(s) 2.61 -0.54 0.15; Mo(s) -1.67 -2.12 0.06; Mo(s) 3.56 3.82 0.06; Mo(s) 0.92 4.28 -1.62; Mo(s) -1.60 4.84 -0.66; Mo(s) 2.59 6.17 -0.69; Mo(s) 0.06 6.81 0.04"}}, "run_times": ["a search for a fragment's poses with the learned potential PET-MAD (89 atoms): 1,003 s on 16 vCPUs (AMD EPYC).", "a search for a step's saddles with the learned potential PET-MAD (90 atoms): 952 s on 16 vCPUs (AMD EPYC).", "rev-vdW-DF2 search for a saddle and its ends in our DFT code, with the learned potential PET-MAD choosing the steps, 2 runs (90 atoms): 919 to 1,714 s each on 16 vCPUs (AMD EPYC, Intel Xeon).", "rev-vdW-DF2 relaxation of a slab in our DFT code (84 atoms): 71 s on 16 vCPUs (Intel Xeon).", "rev-vdW-DF2 single point on a slab in our DFT code, with a search for lower electronic states, 3 runs (84 to 90 atoms): 55 to 1,509 s each on 16 vCPUs (AMD EPYC, Intel Xeon).", "r²SCAN+rVV10 single point on a slab in our DFT code, with a search for lower electronic states, 2 runs (84 to 90 atoms): 176 to 183 s each on 16 vCPUs (AMD EPYC).", "optB88-vdW single point on a slab in our DFT code, with a search for lower electronic states, 2 runs (84 to 90 atoms): 81 to 82 s each on 16 vCPUs (AMD EPYC, Intel Xeon).", "RPBE single point on a slab in our DFT code, with a search for lower electronic states, 2 runs (84 to 90 atoms): 114 to 168 s each on 16 vCPUs (Intel Xeon).", "searches for saddles and their ends with a learned potential, and not DFT (90 atoms): 23 s on one shared H100.", "rev-vdW-DF2 force constants of an adsorbate by finite differences in our DFT code (90 atoms): 629 s on 16 vCPUs (AMD EPYC)."]}